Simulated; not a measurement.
{"reaction": "[Ce(H₂PO₄)₂(H₂O)₆]⁺ ⇌ [Ce(HPO₄)(H₂PO₄)(H₂O)₄] + 2 H₂O + H⁺", "what": "Loss of a proton from Ce(III) with 2 × phosphate, at a net charge of +1", "ligand": {"name": "phosphate", "as_a_neutral_molecule": "H₃PO₄", "SMILES_without_its_movable_protons,_and_with_its_donors_numbered": "[O-:1]P([O-:2])([O-:3])=[O:4]"}, "about": "An equilibrium in water at 25 °C and infinite dilution, of the sort that decides what wet etches, cleans and polishes dissolve and keep in solution. A complex here has one central atom, and is given in its lowest form found, with whatever number of bound waters that has. Ions and ligands are crossed to fill series, so many of these species would really precipitate, polymerise or react further, or form too slowly to be seen, and none of that is considered.", "series": ["Loss of a proton from M(III) with 2 × phosphate, at a net charge of +1", "Loss of a proton from Ce(III) with 2 × L, at a net charge of +1", "Loss of a proton from Ce(III) with n × phosphate, at a net charge of +3 − n", "Loss of a proton from Ce(III) with 2 × phosphate, at a net charge of q"], "method": {"solvent": "There are two models of the water, both inside a continuum. The fuller one gives each solute 12 explicit outer waters, beyond any that are bound to its centre. The other has no outer waters. The continuum has no hydrogen bonds, and hydrates small or highly charged ions too weakly, so without outer waters a reaction that neutralises charge is often too favourable by many powers of ten.", "structures": "The learned potential OrbMol-v2, with a cheap continuum and corrections from DFT, searched the number of bound waters, the donors, the protons' places, the shape and the conformation. The lowest forms were then relaxed in B3LYP-D4 by PySCF, in C-PCM water with SMD's radii, with def2-SVP on H to F, def2-TZVP on heavier atoms (less the main groups' f functions), and diffuse functions on N, chalcogens and halogens. They were ranked by their free energy in ωB97M-V, the main method, less 8 kJ/mol for each bound water, which is our estimate of its gain from outer waters. The lowest was given outer waters, as were any close second and any likely form with one or two more bound waters, which may last only among outer ones. The lowest of those was then taken, by that method and the potential's vibrations, or by DFT's own where those were in doubt. It's used in every method. The model with no outer waters uses the form from which that cluster was begun, which needn't be its own lowest. Except under its clusters, a species is described below as it is with no outer waters.", "outer_waters": "The learned potential searched about 250 arrangements of the outer waters on that form, and B3LYP-D4 relaxed the whole of the likeliest cluster in which the solute keeps its protons and ligands. Its vibrations are from one-sided differences of DFT's forces, less the potential's estimate of their anharmonic error. A solute X has the chemical potential of X(H₂O)₁₂, less that of (H₂O)₁₂ at a twelfth of the liquid's concentration. One minimum so stands for the liquid's many arrangements. Bound waters may come off as it relaxes, which leaves more than 12 outer ones, and those further ones are subtracted at water's own chemical potential. The solute's conformation isn't searched again among the waters, so it may keep an inner hydrogen bond that they would really open. A free ligand, or an ion with only water's ligands, usually has the mean of two or three independent searches. Any CCSD(T) value with outer waters is ωB97M-V's, plus what CCSD(T) changes in the reaction without them, in which each proton is for this counted as H₃O⁺ less H₂O. There is none if a species has another form among the waters.", "free_energies": "All methods share the terms for nuclear motion: a rigid rotor with B3LYP-D4's unscaled harmonic vibrations, from differences of its forces, with Grimme's free-rotor entropy for modes under about 100 cm⁻¹. Small imaginary wavenumbers, which waters' nearly free turns often give, count as real. The terms include the spin's multiplicity and the symmetry number, which for a complex and its clusters is that of its donors on the nearest ideal polyhedron, halved if it's chiral and its ligand isn't. A linear complex has the whole molecule's, if that is larger. Other forms, conformers and orbital degeneracy aren't counted. Solutes are at 1 mol/L, and water is the pure liquid.", "stand_ins": "So it searched again, with a closed-shell element standing in for the centre, for the forms and outer waters of [Ce(H₂PO₄)₂(H₂O)₆]⁺, and for the forms and outer waters of [Ce(HPO₄)(H₂PO₄)(H₂O)₄]. DFT relaxed both results with the real element, and the second was taken if it was clearly lower or a new form.", "energies": "Final energies are single points by PySCF, in the def2-TZVPD basis with density fitting, in SMD's continuum of water at 25 °C, with SMD18's radii for Br and I and at least 2 Å for each metal. Elements past Kr have def2's scalar-relativistic core potentials, and there is no other relativity, no spin–orbit coupling and no counterpoise correction. The second continuum is C-PCM, with 1.2 times the van der Waals radii (1.32 Å for H, and at least 2.4 Å for metals) and no surface tensions. The values in a vacuum are on the same structures. There most ions with two or more negative charges don't bind their last electrons, which only the basis holds in. Ce has def2-TZVP, with no diffuse functions. Open shells are unrestricted. Several fillings of the centre's open shell were tried where its levels lie close. ", "water": "With outer waters, a water molecule's chemical potential is the step from (H₂O)₁₂ to (H₂O)₁₃, by the means of about 16 searches of each. Without them, it's that of one molecule in the continuum, at 55.34 mol/L.", "protons": "With outer waters, the proton's chemical potential is calculated, as the step from (H₂O)₁₂ to H⁺(H₂O)₁₂. Without them it isn't calculated: its hydration free energy is −1112.5 kJ/mol, which Tissandier and colleagues derived from measurements (as given by Kelly, Cramer and Truhlar, J. Phys. Chem. B 111, 408).", "properties": "Charges, spins and Wiberg's bond orders are of ωB97M-V's orbitals in SMD, in intrinsic atomic orbitals that are built on the free atoms' Hartree–Fock orbitals. The frontier levels are that calculation's too, where the lowest empty one is often a diffuse state, and the dipole is about the centre of mass.", "tests": "Of 464 species that were searched again with twice the starts, 13 came out over 14 kJ/mol lower with outer waters, which is 2.5 powers of ten in a constant, and 13 as much higher. The largest fall was 25 kJ/mol. Of 925 searches of outer waters on ions that had several, 1 ended over 25 kJ/mol above their middle one, or the lower of two. Such a stray is left out, but wouldn't be noticed in a complex with a ligand, which nearly always has only one. In 189 reactions with no outer waters, ωB97M-V/def2-QZVPPD was 2.9 kJ/mol from the main method on average (4.2% of their free energies' mean size). In 189 reactions with no outer waters, ωB97M-V by Psi4 was 0.9 kJ/mol from the main method on average (1.3% of their free energies' mean size).", "runs": "The runs below include those on rival forms, whose warnings needn't apply to the forms that are used."}, "results": [{"model": "with 12 outer waters", "equation": "[Ce(H₂PO₄)₂(H₂O)₆]⁺ ⇌ [Ce(HPO₄)(H₂PO₄)(H₂O)₄] + 2 H₂O + H⁺", "known_error": "Against 183 pKa values of complexes and oxoacids that were measured, or follow from measured constants, ωB97M-V's values with 12 outer waters were 1.6 powers of ten off on average (26% of their mean size), with a mean error of −0.3. The other methods' average misses were: PBE0-D3(BJ) 2.2, r²SCAN-D4 2.6, CCSD(T) 2.1 (on 81). Between like-charged cases that differ only in the ion or the ligand, the 1548 changes were off by 55% of their measured mean size, and 90% of the 1221 of a power of ten or more had the right sign. Within one oxidation state, the 563 changes were off by 80% of their measured mean size, and 85% of the 362 of a power of ten or more had the right sign. The check of ωB97M-V, whose marks were 2 powers of ten, 50% and 85%, was missed. For the 50 with this case's charges, the mean error was −0.1, with a standard deviation of 2.5. For the 10 with this ligand, the mean error was −2.0, with a standard deviation of 2.0. Too few have this ion to give an error for those.", "scatter": "Independent searches of one solute's outer waters scatter by about 6 kJ/mol, which here is a standard deviation of about 1.4 in the value.", "pKa": {"ωB97M-V": 10.5, "PBE0-D3(BJ)": 7.1, "r²SCAN-D4": 8.3}, "agreement": "The 3 methods agree in sign, and span 3.4, or 32% of ωB97M-V's value. They share the structures and the model of the water, whose errors aren't in that spread."}, {"model": "with no outer waters", "equation": "[Ce(H₂PO₄)₂(H₂O)₆]⁺ ⇌ [Ce(HPO₄)(H₂PO₄)(H₂O)₄] + 2 H₂O + H⁺", "known_error": "Against 184 pKa values of complexes and oxoacids that were measured, or follow from measured constants, ωB97M-V's values with no outer waters were 3.7 powers of ten off on average (61% of their mean size), with a mean error of −1.6. The other methods' average misses were: PBE0-D3(BJ) 3.7, r²SCAN-D4 3.6, LC-ωPBE-D3(BJ) 3.8, CCSD(T) 4.3 (on 98). Between like-charged cases that differ only in the ion or the ligand, the 1583 changes were off by 91% of their measured mean size, and 87% of the 1256 of a power of ten or more had the right sign. Within one oxidation state, the 564 changes were off by 118% of their measured mean size, and 85% of the 363 of a power of ten or more had the right sign. The check of ωB97M-V, whose marks were 2 powers of ten, 50% and 85%, was missed. For the 50 with this case's charges, the mean error was −2.6, with a standard deviation of 3.1. For the 10 with this ligand, the mean error was −1.8, with a standard deviation of 1.5. Too few have this ion to give an error for those.", "pKa": {"ωB97M-V": 2.5, "PBE0-D3(BJ)": 4.1, "r²SCAN-D4": 3.7, "LC-ωPBE-D3(BJ)": 3.6}, "agreement": "The 4 methods agree in sign, and span 1.6, or 64% of ωB97M-V's value. They share the structures and the model of the water, whose errors aren't in that spread.", "in_another_continuum": {"ωB97M-V in C-PCM": 6.2}}], "free_energy's_parts_kJ_per_mol": {"ωB97M-V energy in a vacuum": 1311.8, "ωB97M-V SMD solvation": -77.5, "the protons' cited hydration": -1112.5, "B3LYP-D4 nuclear motion, with spin and symmetry": -107.5, "total with no outer waters": 14.2, "ωB97M-V change to the model with outer waters": 45.5, "total with 12 outer waters": 59.7}, "species": [{"species": "[Ce(H₂PO₄)₂(H₂O)₆]⁺", "spin": "doublet", "spins_tried": ["doublet"], "ωB97M-V_⟨S²⟩": 0.75, "coordination_number": 8, "shape": "square antiprismatic", "bonds_to_the_centre": [{"donor": "phosphoryl O of H₂PO₄", "B3LYP-D4_lengths_Å": [2.416, 2.445], "ωB97M-V_bond_orders": [0.48, 0.44]}, {"donor": "H₂O", "B3LYP-D4_lengths_Å": [2.581, 2.59, 2.605, 2.612, 2.612, 2.616], "ωB97M-V_bond_orders": [0.3, 0.3, 0.28, 0.28, 0.29, 0.28]}], "ωB97M-V_charges_e": {"Ce": 1.47, "H₂PO₄, on average": -0.65, "H₂O, on average": 0.14}, "ωB97M-V_spin_on_the_centre": 1.01, "the_ligands'_movable_protons_are_on": {"phosphoryl O": 4}, "most_positive_proton": {"on": "O", "ωB97M-V_charge_e": 0.437, "B3LYP-D4_bond_length_Å": 0.973}, "ωB97M-V_levels_eV": {"highest filled": -8.875, "lowest empty": 0.313}, "ωB97M-V_dipole_D": 24.26, "ωB97M-V_SMD_solvation_energy_kJ_per_mol": -504.4, "B3LYP-D4_zero_point_energy_kJ_per_mol": 577.3, "symmetry_number": 1, "searched": {"relaxations by the learned potential": 1568, "constitutions ranked by DFT": 176, "forms that DFT began to relax": 31}, "other_forms": [{"form": "[Ce(H₂PO₄)₂(H₂O)₇]⁺", "spin": "doublet", "shape": "tricapped trigonal prismatic", "donors": {"phosphoryl O of H₂PO₄": 2, "H₂O": 7}, "the_ligands'_movable_protons_are_on": {"phosphoryl O": 4}, "free_energy_above_it_with_no_outer_waters_kJ_per_mol": {"ωB97M-V": 6.1, "PBE0-D3(BJ)": 9.4, "r²SCAN-D4": 2.3, "LC-ωPBE-D3(BJ)": 11.7}}, {"form": "[Ce(H₂PO₄)₂(H₂O)₅]⁺", "spin": "doublet", "shape": "capped trigonal prismatic", "donors": {"phosphoryl O of H₂PO₄": 2, "H₂O": 5}, "the_ligands'_movable_protons_are_on": {"phosphoryl O": 4}, "free_energy_above_it_with_no_outer_waters_kJ_per_mol": {"ωB97M-V": 12.0, "PBE0-D3(BJ)": 4.5, "r²SCAN-D4": 10.6, "LC-ωPBE-D3(BJ)": 6.0}}, {"form": "[Ce(H₂PO₄)₂(H₂O)₅]⁺", "spin": "doublet", "shape": "pentagonal bipyramidal", "donors": {"phosphoryl O of H₂PO₄": 2, "H₂O": 5}, "the_ligands'_movable_protons_are_on": {"phosphoryl O": 4}, "free_energy_above_it_with_no_outer_waters_kJ_per_mol": {"ωB97M-V": 20.0, "PBE0-D3(BJ)": 13.3, "r²SCAN-D4": 17.0, "LC-ωPBE-D3(BJ)": 14.9}}], "B3LYP-D4_harmonic_wavenumbers_cm⁻¹": "25 31 43 52 58 64 73 75 85 85 86 92 104 108 110 116 117 125 131 146 154 158 176 192 207 212 220 227 230 234 244 250 258 262 278 297 300 303 305 349 369 371 373 386 389 390 407 411 463 466 479 493 501 508 509 522 752 816 832 842 853 871 891 987 1006 1010 1054 1077 1132 1166 1226 1560 1562 1563 1573 1594 1615 2979 3236 3461 3747 3752 3756 3757 3758 3758 3763 3801 3809 3835 3836 3838 3838", "B3LYP-D4_atoms_Å": "Ce 0.000 0.000 0.000; O -0.411 -0.387 2.349; P -1.217 0.302 3.433; O -2.505 0.914 2.958; O -0.301 1.336 4.203; O -1.504 -0.723 4.637; O 2.214 0.470 0.926; P 2.668 1.156 2.185; O 2.965 0.095 3.344; O 4.078 1.810 1.813; O 1.740 2.172 2.791; O 0.887 1.656 -1.821; O -0.217 2.466 0.835; O -0.725 -2.466 0.229; O -2.528 0.478 0.299; O -1.187 -0.592 -2.250; O 1.708 -1.373 -1.407; H 0.498 1.658 3.678; H -2.262 -1.309 4.471; H 3.508 -0.664 3.071; H 4.493 2.317 2.534; H 1.628 1.318 -2.349; H 1.206 2.489 -1.439; H -1.080 2.623 1.249; H 0.441 2.542 1.564; H -0.651 -2.816 1.132; H -0.278 -3.114 -0.339; H -2.641 0.704 1.263; H -2.861 1.242 -0.197; H -2.149 -0.696 -2.175; H -1.058 0.076 -2.943; H 1.444 -1.574 -2.319; H 2.589 -0.970 -1.479", "forms_compared_with_outer_waters": {"about": "Each is from its own search, and as DFT left it. Their free energies are by ωB97M-V and the learned potential's vibrations, and are unsure by about 10 kJ/mol. ", "forms": [{"form": "[Ce(H₂PO₄)₂(H₂O)₆]⁺", "spin": "doublet", "shape": "square antiprismatic", "donors": {"phosphoryl O of H₂PO₄": 2, "H₂O": 6}, "the_ligands'_movable_protons_are_on": {"phosphoryl O": 4}, "free_energy_kJ_per_mol": 0}, {"form": "[Ce(H₂PO₄)₂(H₂O)₇]⁺", "spin": "doublet", "shape": "capped square antiprismatic", "donors": {"phosphoryl O of H₂PO₄": 2, "H₂O": 7}, "the_ligands'_movable_protons_are_on": {"phosphoryl O": 4}, "free_energy_kJ_per_mol": 4}]}, "its_clusters_with_outer_waters": [{"hydrogen_bonds_given_to_the_outer_waters": 11, "hydrogen_bonds_taken_from_them": 9, "ωB97M-V_charge_on_them_e": 0.28, "B3LYP-D4_bonds_to_the_centre_Å": {"phosphoryl O of H₂PO₄": [2.411, 2.458], "H₂O": [2.539, 2.598, 2.613, 2.641, 2.647, 2.657]}, "ωB97M-V_chemical_potential_less_that_with_no_outer_waters_kJ_per_mol": -44.0}], "the_first_cluster's_B3LYP-D4_atoms_Å": "Ce 0.000 0.000 0.000; O -0.114 -0.699 2.304; P -0.955 -0.501 3.548; O -2.403 -0.156 3.262; O -0.290 0.588 4.471; O -0.872 -1.817 4.436; O 2.117 0.854 0.910; P 2.613 1.321 2.269; O 3.371 0.153 2.999; O 3.759 2.390 2.092; O 1.501 1.900 3.135; O 0.623 1.799 -1.791; O -0.521 2.244 1.292; O -0.597 -2.465 0.133; O -2.590 0.071 0.541; O -1.275 -0.628 -2.245; O 1.882 -1.115 -1.402; H 0.454 1.092 3.996; H -1.088 -2.618 3.877; H 2.966 -0.777 2.836; H 3.412 3.298 1.783; H 1.576 1.672 -1.970; H 0.580 2.697 -1.387; H -1.392 2.379 1.743; H 0.143 2.217 2.022; H -0.863 -2.867 0.987; H -0.189 -3.185 -0.403; H -2.627 -0.002 1.527; H -2.966 0.940 0.333; H -2.135 -1.067 -2.016; H -1.503 0.140 -2.792; H 1.560 -1.540 -2.231; H 2.539 -0.425 -1.647; O 0.602 4.111 -0.289; H 0.043 4.871 -0.510; H 0.076 3.559 0.347; O 2.214 -2.115 2.612; H 1.316 -1.728 2.493; H 2.427 -2.542 1.744; O 3.351 1.169 -1.487; H 3.124 1.168 -0.526; H 4.293 1.379 -1.559; O 1.393 4.547 3.803; H 1.392 3.574 3.629; H 0.461 4.811 3.765; O 2.758 4.690 1.399; H 2.260 4.836 2.239; H 2.049 4.525 0.734; O 0.636 -4.349 -1.430; H 0.142 -5.159 -1.626; H 0.596 -3.804 -2.249; O 0.499 -2.395 -3.363; H -0.243 -1.786 -3.130; H 0.595 -2.362 -4.326; O -2.791 2.524 2.784; H -3.637 2.643 2.327; H -2.772 1.574 3.051; O -3.567 -1.741 -1.265; H -3.353 -1.192 -0.476; H -3.351 -2.649 -1.003; O -3.961 -2.364 2.600; H -3.497 -1.536 2.867; H -4.316 -2.175 1.718; O 2.793 -3.195 0.154; H 2.150 -3.848 -0.181; H 2.583 -2.402 -0.393; O -1.548 -3.600 2.554; H -1.551 -4.564 2.658; H -2.499 -3.321 2.506"}, {"species": "[Ce(HPO₄)(H₂PO₄)(H₂O)₄]", "spin": "doublet", "spins_tried": ["doublet"], "ωB97M-V_⟨S²⟩": 0.75, "coordination_number": 7, "shape": "distorted pentagonal bipyramidal", "opposite_each_other": ["H₂O and phosphoryl O of HPO₄", "H₂O and phosphoryl O of H₂PO₄"], "bonds_to_the_centre": [{"donor": "phosphoryl O of H₂PO₄", "B3LYP-D4_lengths_Å": [2.379], "ωB97M-V_bond_orders": [0.53]}, {"donor": "phosphoryl O of HPO₄", "B3LYP-D4_lengths_Å": [2.443, 2.578], "ωB97M-V_bond_orders": [0.47, 0.34]}, {"donor": "H₂O", "B3LYP-D4_lengths_Å": [2.553, 2.569, 2.59, 2.59], "ωB97M-V_bond_orders": [0.31, 0.31, 0.3, 0.29]}], "ωB97M-V_charges_e": {"Ce": 1.51, "H₂PO₄": -0.87, "HPO₄": -1.29, "H₂O, on average": 0.16}, "ωB97M-V_spin_on_the_centre": 1.01, "the_ligands'_movable_protons_are_on": {"phosphoryl O": 3}, "most_positive_proton": {"on": "O", "ωB97M-V_charge_e": 0.432, "B3LYP-D4_bond_length_Å": 0.971}, "ωB97M-V_levels_eV": {"highest filled": -8.87, "lowest empty": 0.354}, "ωB97M-V_dipole_D": 39.32, "ωB97M-V_SMD_solvation_energy_kJ_per_mol": -520.2, "B3LYP-D4_zero_point_energy_kJ_per_mol": 419.6, "symmetry_number": 1, "searched": {"relaxations by the learned potential": 448, "constitutions ranked by DFT": 56, "forms that DFT began to relax": 18}, "other_forms": [{"form": "[Ce(HPO₄)(H₂PO₄)(H₂O)₇]", "spin": "doublet", "shape": "tricapped trigonal prismatic", "donors": {"phosphoryl O of H₂PO₄": 1, "phosphoryl O of HPO₄": 1, "H₂O": 7}, "the_ligands'_movable_protons_are_on": {"phosphoryl O": 3}, "free_energy_above_it_with_no_outer_waters_kJ_per_mol": {"ωB97M-V": 16.6, "PBE0-D3(BJ)": 24.7, "r²SCAN-D4": 10.6, "LC-ωPBE-D3(BJ)": 30.6}}, {"form": "[Ce(HPO₄)(H₂PO₄)(H₂O)₆]", "spin": "doublet", "shape": "dodecahedral", "donors": {"phosphoryl O of HPO₄": 1, "phosphoryl O of H₂PO₄": 1, "H₂O": 6}, "the_ligands'_movable_protons_are_on": {"phosphoryl O": 3}, "free_energy_above_it_with_no_outer_waters_kJ_per_mol": {"ωB97M-V": 17.1, "PBE0-D3(BJ)": 20.2, "r²SCAN-D4": 14.8, "LC-ωPBE-D3(BJ)": 26.4}}], "B3LYP-D4_harmonic_wavenumbers_cm⁻¹": "50i 35 39 49 53 57 59 70 85 98 108 114 124 130 132 142 161 162 186 204 215 217 226 235 241 244 250 256 262 356 369 371 375 379 382 383 418 484 487 504 507 513 554 560 822 829 834 879 922 967 994 1002 1008 1125 1178 1253 1322 1560 1560 1565 1584 2886 3004 3674 3750 3755 3757 3761 3809 3830 3835 3836", "B3LYP-D4_atoms_Å": "Ce 0.000 0.000 0.000; O 2.247 0.293 -0.723; P 3.231 -0.498 -1.586; O 4.150 -1.378 -0.628; O 4.094 0.276 -2.517; O 2.358 -1.556 -2.425; O 0.809 -1.562 1.695; P 1.250 -2.743 0.813; O 0.689 -2.413 -0.589; O 2.729 -3.040 0.828; O 0.550 -4.093 1.354; O -1.247 2.188 -0.602; O -2.284 -1.137 -0.088; O -0.457 1.229 2.209; O -0.241 -0.102 -2.577; H -0.563 0.682 3.004; H -0.996 -0.611 -2.912; H -3.011 -0.691 -0.552; H -1.963 2.491 -0.020; H -2.286 -2.050 -0.419; H -0.416 -4.025 1.428; H 1.715 -2.033 -1.812; H 0.551 -0.561 -2.915; H -1.597 2.259 -1.504; H -1.173 1.883 2.243; H 3.634 -2.016 -0.031", "forms_compared_with_outer_waters": {"about": "Each is from its own search, and as DFT left it. Their free energies are by ωB97M-V and the learned potential's vibrations, and are unsure by about 10 kJ/mol. ", "forms": [{"form": "[Ce(HPO₄)(H₂PO₄)(H₂O)₄]", "spin": "doublet", "shape": "pentagonal bipyramidal", "donors": {"phosphoryl O of H₂PO₄": 1, "phosphoryl O of HPO₄": 2, "H₂O": 4}, "the_ligands'_movable_protons_are_on": {"phosphoryl O": 3}, "free_energy_kJ_per_mol": 0}, {"form": "[Ce(HPO₄)(H₂PO₄)(H₂O)₇]", "spin": "doublet", "shape": "capped square antiprismatic", "donors": {"phosphoryl O of H₂PO₄": 1, "phosphoryl O of HPO₄": 1, "H₂O": 7}, "the_ligands'_movable_protons_are_on": {"phosphoryl O": 3}, "free_energy_kJ_per_mol": 13}]}, "its_clusters_with_outer_waters": [{"hydrogen_bonds_given_to_the_outer_waters": 7, "hydrogen_bonds_taken_from_them": 8, "ωB97M-V_charge_on_them_e": 0.08, "B3LYP-D4_bonds_to_the_centre_Å": {"phosphoryl O of H₂PO₄": [2.391], "phosphoryl O of HPO₄": [2.482, 2.533], "H₂O": [2.538, 2.548, 2.573, 2.62]}, "ωB97M-V_chemical_potential_less_that_with_no_outer_waters_kJ_per_mol": -23.6}], "the_first_cluster's_B3LYP-D4_atoms_Å": "Ce 0.000 0.000 0.000; O 2.184 0.520 -0.823; P 3.351 -0.203 -1.472; O 4.377 -0.681 -0.359; O 4.101 0.561 -2.519; O 2.781 -1.553 -2.125; O 1.251 -1.013 1.889; P 1.747 -2.303 1.217; O 1.104 -2.272 -0.200; O 3.243 -2.487 1.176; O 1.136 -3.552 2.018; O -0.792 2.326 -0.910; O -2.135 -1.263 0.580; O -0.578 1.460 2.038; O -0.829 -0.391 -2.367; H -0.763 0.955 2.845; H -0.801 -1.283 -2.794; H -2.918 -0.663 0.508; H -1.533 2.627 -0.325; H -2.361 -2.082 0.058; H 0.238 -3.333 2.373; H 2.116 -1.976 -1.501; H -0.364 0.207 -3.011; H -1.163 2.264 -1.804; H -1.396 1.976 1.840; H 3.992 -1.372 0.277; O 1.657 -1.372 -4.709; H 1.264 -0.472 -4.652; H 2.143 -1.462 -3.863; O 0.466 1.107 -4.198; H -0.069 1.578 -4.853; H 1.196 1.735 -3.927; O -2.699 -3.523 -0.741; H -1.805 -3.846 -1.037; H -3.187 -3.348 -1.560; O -4.110 0.575 0.133; H -3.974 0.574 -0.854; H -5.051 0.399 0.281; O -0.205 -4.245 -1.520; H 0.308 -3.593 -0.982; H -0.251 -3.821 -2.405; O 1.548 3.824 -1.105; H 0.686 3.363 -0.989; H 1.324 4.762 -1.195; O 5.733 2.660 -1.738; H 5.200 3.446 -1.927; H 5.156 1.906 -2.002; O -0.511 -2.705 -3.800; H 0.279 -2.307 -4.255; H -1.160 -2.894 -4.494; O -1.092 -2.191 3.008; H -0.359 -1.545 2.973; H -1.618 -1.937 2.217; O 2.508 2.656 -3.431; H 2.208 3.103 -2.605; H 3.118 1.945 -3.128; O -3.419 0.579 -2.463; H -2.511 0.189 -2.453; H -3.934 0.011 -3.055; O -2.715 2.734 0.950; H -3.218 3.528 1.182; H -3.371 2.029 0.715"}], "run_times": ["a search by a learned potential (OrbMol-v2, with a cheap continuum), with single points by B3LYP-D4 in C-PCM water in PySCF (39 atoms): 3,131 s on 16 vCPUs (AMD EPYC).", "relaxation of the likeliest forms by B3LYP-D4 in C-PCM water, in PySCF, 7 runs (35 to 36 atoms): 2,278 to 5,393 s each on 32 vCPUs (AMD EPYC, Intel Xeon).", "a search by a learned potential (OrbMol-v2, with a cheap continuum), with single points and forces by B3LYP-D4 in C-PCM water in PySCF, 3 runs (35 to 36 atoms): 4,034 to 5,094 s each on 16 vCPUs (AMD EPYC, Intel Xeon).", "a search by a learned potential (OrbMol-v2, with a cheap continuum and a closed-shell stand-in for the centre), with single points by B3LYP-D4 in C-PCM water in PySCF (39 atoms): 2,973 s on 16 vCPUs (AMD EPYC).", "a search by a learned potential (OrbMol-v2, with a cheap continuum and a closed-shell stand-in for the centre), with single points and forces by B3LYP-D4 in C-PCM water in PySCF, 3 runs (35 to 36 atoms): 3,962 to 5,015 s each on 16 vCPUs (AMD EPYC, Intel Xeon).", "relaxation of the likeliest forms by B3LYP-D4 in C-PCM water, in PySCF, 3 runs (26 to 32 atoms): 552 to 1,915 s each on 16 vCPUs (AMD EPYC, Intel Xeon).", "a search by a learned potential (OrbMol-v2, with a cheap continuum), with single points by B3LYP-D4 in C-PCM water in PySCF (3 atoms): 18 s on 8 vCPUs (AMD EPYC).", "relaxation of the likeliest forms by B3LYP-D4 in C-PCM water, in PySCF (3 atoms): 17 s on 4 vCPUs (AMD EPYC).", "vibrations by B3LYP-D4 in C-PCM water, in PySCF (3 atoms): 5 s on 4 vCPUs (AMD EPYC).", "def2-TZVPD single points in PySCF, in four functionals in SMD water, and in ωB97M-V also in C-PCM and a vacuum (3 atoms): 11 s on 4 vCPUs (AMD EPYC).", "def2-TZVPD single points in PySCF, in four functionals in SMD water, and in ωB97M-V also in C-PCM and a vacuum, 12 runs (32 to 36 atoms): 1,203 to 2,940 s each on 16 vCPUs (AMD EPYC, Intel Xeon).", "def2-TZVPD single points in PySCF, in four functionals in SMD water, and in ωB97M-V also in C-PCM and a vacuum, 9 runs (23 to 30 atoms): 1,488 to 3,033 s each on 8 vCPUs (AMD EPYC, Intel Xeon).", "vibrations by B3LYP-D4 in C-PCM water, in PySCF, 16 runs (26 to 36 atoms): 977 to 2,342 s each on 32 vCPUs (AMD EPYC, Intel Xeon).", "a search of outer waters by a learned potential (OrbMol-v2, with a cheap continuum), 4 runs (62 to 72 atoms): 808 to 2,078 s each on 32 vCPUs (AMD EPYC, Intel Xeon).", "relaxation with outer waters in PySCF, with no result as it ran out of memory, 2 runs: 850 to 1,130 s each on 32 vCPUs (AMD EPYC).", "relaxation with outer waters by B3LYP-D4 in C-PCM water, in PySCF, 2 runs (72 atoms): 3,582 to 4,057 s each on 60 vCPUs (AMD EPYC, Intel Xeon).", "a search of outer waters by a learned potential (OrbMol-v2, with a cheap continuum), with a closed-shell stand-in for the centre, 4 runs (62 to 72 atoms): 1,826 to 2,528 s each on 32 vCPUs (AMD EPYC).", "def2-TZVPD single points in PySCF, in three functionals in SMD water, 4 runs (62 to 72 atoms): 1,499 to 3,585 s each on 60 vCPUs (AMD EPYC, Intel Xeon).", "relaxation with outer waters by B3LYP-D4 in C-PCM water, in PySCF, 6 runs (62 to 71 atoms): 2,503 to 6,425 s each on 32 vCPUs (AMD EPYC, Intel Xeon).", "vibrations with outer waters by B3LYP-D4 in C-PCM water, in PySCF, 18 runs (62 to 69 atoms): 2,503 to 5,565 s each on 32 vCPUs (AMD EPYC, Intel Xeon)."]}